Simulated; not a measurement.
{"formula": "LiCr2SbO6", "space_group": "R3", "property": "band gap", "method": {"name": "HSE06, without phonons or spin–orbit coupling, but for the values that name the coupling", "program": "dft", "known_error": "In our tests on 44 magnetic insulators of 3d metals, HSE06 missed the measured gap, mostly an edge of absorption, by 0.7 eV on average, and was usually too wide."}, "notes": ["Excitations within a partly filled d shell can absorb light far below this gap.", "That is with the moments along c, and is only an estimate, since a magnet's band edges may be other states in the two methods.", "Coordinates of k are in the reciprocal axes of the conventional cell.", "The remaining notes are on the crystal's structure and ground state.", "r²SCAN+U can choose the wrong magnetic order, or give one to a crystal that really has none."], "values": {"band_gap_eV": 4.14, "gap_type": "direct", "valence_top_at": "zone-boundary point k = (0, 0.5, 1)", "conduction_bottom_at": "zone-boundary point k = (0, 0.5, 1)", "least_direct_gap_eV": 4.14, "band_gap_with_spin_orbit_eV": 4.13, "sizes_of_the_largest_moments_within_atomic_spheres_μB": {"Cr": 2.5}}, "structure": {"cell": {"a": 5.08, "c": 13.8}, "sites": [["Li", "3a", 0, 0, 0], ["Cr", "3a", 0, 0, 0.2139], ["Cr", "3a", 0, 0, 0.716], ["Sb", "3a", 0, 0, 0.517], ["O", "9b", 0.0225, 0.3512, 0.788], ["O", "9b", 0.0504, 0.6892, 0.2827]], "relaxed_in": "r²SCAN+U (U = 1 eV on Cr)", "starting_structure": "a calculated one from the Alexandria database"}, "ground_state": {"method": "r²SCAN+U", "program": "dft", "energy_above_hull_meV_per_atom": 66, "band_gap_eV": 2.67, "band_gap_with_spin_orbit_eV": 2.67, "magnetic_order": "ferromagnetic"}, "notes_on_the_results": {"notes": ["Both edges belong to the majority spin.", "The gap with spin–orbit coupling is HSE06's, less the 0.01 eV that the coupling takes from the gap in r²SCAN+U on this structure."]}, "run_times": {"this_property": ["HSE06 single point with band energies (10 atoms, 4×4×4 k-mesh, bands at 2 k-points, spin-polarised): 40 s on 16 vCPUs (Intel Xeon)."]}}